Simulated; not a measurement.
{"formula": "MgTe", "space_group": "P6_3mc", "property": "relaxed structure and ground state", "method": {"name": "revPBE", "program": "dft", "in_general": "The crystal is relaxed with density functional theory in a plane-wave PAW code, using revPBE, a GGA functional, with spin. DFT starts from a learned potential's guess (PET-MAD or PET-OMat) where that lies near the starting structure, and from the starting structure too where the guess goes far. A few collinear magnetic orders are tried wherever a moment survives, and the relaxation keeps the starting symmetry unless such an order lowers it. All this is at 0 K, for perfectly ordered crystals, without zero-point energy, spin–orbit coupling, a Hubbard U or long-range dispersion forces.", "caveats": ["Spin–orbit coupling, which is left out, may narrow this gap. In our tests on 257 tellurides, pooled over methods from PBE and r²SCAN to hybrids and G₀W₀, it took 0.2 eV off the gap in the median, and up to 0.6."]}, "values": {"volume_Å3_per_atom": 35.4, "density_g_per_cm3": 3.56, "formation_energy_eV_per_atom": -0.906, "band_gap_eV": 2.4, "least_direct_gap_eV": 2.4, "magnetic_order": "none"}, "structure": {"cell": {"a": 4.65, "c": 7.563}, "sites": [["Mg", "2b", "1/3", "2/3", 0], ["Te", "2b", "1/3", "2/3", 0.3766]], "relaxed_in": "revPBE", "starting_structure": "a measured one from the Crystallography Open Database", "before_relaxation": {"space_group": "P6_3mc", "cell": {"a": 4.54, "c": 7.395}, "sites": [["Mg", "2b", "1/3", "2/3", 0], ["Te", "2b", "1/3", "2/3", 0.37]]}}, "measured": ["Measured at an unlisted temperature: a = 4.540 Å and c = 7.395 Å (Klemm and Wahl, Zeitschrift für anorganische und allgemeine Chemie 266, 289, 1951; COD 1538744). The relaxed volume is 7.3% larger. In the measured cell, the relaxed fractional coordinates put every atom within 0.03 Å of its measured place."], "notes_on_the_results": {"notes": ["Relaxed MgTe: space group P6_3mc, 4 atoms in the primitive cell, 35.40 Å³ per atom, 3.56 g/cm³", "Neighbours: Mg has 4 Te (3 at 2.84 and 1 at 2.85 Å) [MgTe₄ tetrahedron]. Te has 4 Mg (3 at 2.84 and 1 at 2.85 Å).", "Formation energy: −0.906 eV per atom, from hcp Mg (space group P6_3/mmc) and trigonal Te (space group P3_121).", "Magnetism: no moments survive from a start with parallel spins.", "Band gap (revPBE): 2.40 eV, direct, at Γ. Spin–orbit coupling, which is left out, may narrow this gap. In our tests on 257 tellurides, pooled over methods from PBE and r²SCAN to hybrids and G₀W₀, it took 0.2 eV off the gap in the median, and up to 0.6."]}, "run_times": {"this_calculation": ["revPBE single point (4 atoms, 75 k-points, spin-polarised): 2 s on 4 vCPUs (AMD EPYC).", "revPBE relaxation, 3 runs (4 atoms): from 3 s (75 k-points, 3 steps) to 6 s (320 k-points, 4 steps) on 4 vCPUs (AMD EPYC), summing to 13 s.", "revPBE single point with band energies, 2 runs (4 atoms, 75 k-points): 1 s (bands at 3 k-points) and 4 s (bands at 60 k-points) on 4 vCPUs (AMD EPYC).", "Together these used 80 vCPU-seconds."]}}